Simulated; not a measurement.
{"formula": "MoP", "space_group": "I4_1md", "property": "phonon spectrum", "method": {"name": "harmonic phonons by finite displacements in r²SCAN", "program": "The DFT code for the forces and phonopy 4.13 for the interpolation, with our own scripts for the force constants and sums", "known_error": "In our tests on crystals that r²SCAN makes metals without moments, the entropy at 298 K was typically 2% from the measured one and at worst 13% too low (13 crystals), the highest optical frequency at Γ, without any longitudinal shift, typically 4% and at worst 14% (14), and the zone's boundary wasn't tested."}, "notes": ["The force constants are from frozen waves at 13 distinct wavevectors, on a superlattice that is at least 12 Å across.", "The electrons are smeared by 0.15 eV, which weakens any anomaly that comes from the Fermi surface.", "The sums over the modes are given whether or not the crystal survives to each temperature, and leave out anharmonicity, thermal expansion and the electrons' part.", "The k-points can move a metal's low modes far: in our tests a denser mesh raised one by half in one metal, and made a large imaginary one real in another.", "An instability that the Fermi surface causes between the calculated wavevectors could be missed, as could a weak one to a uniform strain.", "The Debye temperature is that of a Debye spectrum with the same mean frequency, and can lie far from the usual one, which rests on the sound waves.", "The dispersion's lines are in the reciprocal axes of the conventional cell, and run from Γ up to the wave that doubles the primitive cell. A point with * is interpolated, which is least sure for the lowest branches, and can make a real mode imaginary.", "Wavevectors q are in the reciprocal axes of the conventional cell."], "structure": {"cell": {"a": 3.211, "c": 11.209}, "sites": [["Mo", "4a", 0, 0, 0], ["P", "4a", 0, 0, 0.4178]], "relaxed_in": "r²SCAN", "starting_structure": "a calculated one from the Alexandria database"}, "values": {"has_imaginary_modes": false, "highest_frequency_cm-1": 440, "optical_frequencies_at_gamma_cm-1": [150, 150, 239, 347, 347, 389, 403, 403, 440], "frequencies_at_zone_boundary_cm-1": {"q = (0, 0, 1)": [86, 86, 136, 136, 164, 164, 359, 359, 393, 393, 396, 396], "q = (1/2, 0, 1/2)": [143, 178, 187, 196, 205, 229, 302, 338, 350, 364, 393, 436], "q = (1/2, 1/2, 0)": [180, 180, 188, 188, 213, 213, 339, 339, 379, 379, 408, 408]}, "dispersion_cm-1": {"(ζ, 0, 0)": {"ζ = 0": [0, 0, 0, 150, 150, 239, 347, 347, 389, 403, 403, 440], "ζ = 1/4*": [104, 124, 170, 178, 196, 224, 334, 345, 371, 377, 397, 419], "ζ = 1/2": [144, 174, 184, 198, 205, 230, 303, 334, 350, 370, 389, 438], "ζ = 3/4*": [116, 139, 146, 176, 184, 213, 334, 365, 370, 373, 387, 422], "ζ = 1": [86, 86, 136, 136, 164, 164, 359, 359, 393, 393, 396, 396]}, "(ζ, ζ, 0)": {"ζ = 0": [0, 0, 0, 150, 150, 239, 347, 347, 389, 403, 403, 440], "ζ = 1/8*": [74, 77, 141, 174, 182, 229, 342, 349, 382, 392, 397, 421], "ζ = 1/4": [129, 138, 206, 210, 220, 228, 335, 358, 361, 377, 388, 399], "ζ = 3/8*": [160, 172, 199, 210, 217, 230, 332, 358, 363, 373, 391, 411], "ζ = 1/2": [180, 180, 188, 188, 213, 213, 339, 339, 379, 379, 408, 408]}, "(0, 0, ζ)": {"ζ = 0": [0, 0, 0, 150, 150, 239, 347, 347, 389, 403, 403, 440], "ζ = 1/4*": [29, 29, 50, 148, 148, 231, 347, 347, 388, 400, 400, 438], "ζ = 1/2": [56, 56, 96, 143, 143, 212, 351, 351, 385, 396, 396, 429], "ζ = 3/4*": [77, 77, 134, 139, 139, 189, 356, 356, 386, 393, 393, 413], "ζ = 1": [86, 86, 136, 136, 164, 164, 359, 359, 393, 393, 396, 396]}}, "density_of_states": {"bin_width_cm-1": 25, "percent_of_modes": [0, 0, 1, 1, 3, 5, 10, 13, 13, 5, 0, 0, 2, 10, 17, 12, 7, 2]}, "mean_frequency_cm-1": 276, "mean_frequency_by_element_cm-1": {"Mo": 206, "P": 346}, "debye_temperature_of_the_mean_frequency_K": 529, "widest_gap_cm-1": 63, "branch_groups": [{"branches": 6, "range_cm-1": [0, 239], "kinetic_energy_percent": {"Mo": 87, "P": 13}}, {"branches": 6, "range_cm-1": [302, 440], "kinetic_energy_percent": {"P": 87, "Mo": 13}}], "zero_point_energy_meV_per_atom": 51.3, "vibrational_free_energy_meV_per_atom": {"50 K": 51, "100 K": 50, "200 K": 40, "298 K": 22, "600 K": -74, "1000 K": -258}, "vibrational_entropy_J_per_K_mol_atoms": {"50 K": 0.7, "100 K": 4.4, "200 K": 13.9, "298 K": 21.8, "600 K": 37.8, "1000 K": 50.2}, "isochoric_heat_capacity_J_per_K_mol_atoms": {"50 K": 2.3, "100 K": 9.1, "200 K": 17.9, "298 K": 21.3, "600 K": 23.9, "1000 K": 24.6}, "isochoric_specific_heat_at_298_K_J_per_g_K": 0.335, "mean_on_site_force_constant_N_per_m": {"Mo": 268, "P": 229}, "rms_displacement_along_one_axis_at_298_K_Å": {"Mo": 0.053, "P": 0.059}, "rms_displacement_along_one_axis_at_0_K_Å": {"Mo": 0.031, "P": 0.042}, "rms_displacement_by_axis_at_298_K_Å": {"Mo": {"c": 0.056, "perpendicular to c": 0.051}, "P": {"c": 0.059, "perpendicular to c": 0.058}}}, "measured": ["Measured on MoP (hexagonal WC-type, P-6m2): Debye temperature 573 K (single crystal, calorimetric, specific heat).", "Measured on MoP (P-6m2): highest zone-centre phonon 409 cm⁻¹ (single crystal, Raman at room temperature)."], "ground_state": {"method": "r²SCAN", "program": "dft", "energy_above_hull_meV_per_atom": 46, "magnetic_order": "none"}, "notes_on_the_results": {"notes": ["The zone's boundary is listed only where a wave doubles the cell. The softest mode there has 76% of its kinetic energy on Mo and 24% on P, and moves the atoms mostly perpendicular to c.", "The remaining notes are on the crystal's structure and ground state.", "The crystal lies 46 meV per atom above another structure of this formula, a measured one (COD 1539074) in space group P-6m2."]}, "run_times": {"this_property": ["r²SCAN single point (4 atoms, 4,096 k-points): 17 s on 4 vCPUs (AMD EPYC).", "r²SCAN single point, 65 runs: from 18 s (4 atoms, 4,096 k-points) to 2.5 min (16 atoms, 1,024 k-points) on 16 vCPUs, summing to 69 min.", "phonopy, phonon spectrum and thermal properties from given force constants (4 atoms): 2 s on 4 vCPUs (AMD EPYC).", "phonopy, phonon density of states from given force constants (4 atoms): 2 s on 4 vCPUs (AMD EPYC).", "phonopy, phonon dispersion from given force constants (4 atoms): 2 s on 4 vCPUs (AMD EPYC).", "Together these used 18 vCPU-hours."]}}